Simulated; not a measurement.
{"formula": "Rb3CeSc3Se8", "space_group": "R-3m", "property": "orbital make-up of the electronic states", "method": {"name": "r²SCAN+rVV10, with Löwdin's projections of the states", "program": "our DFT code", "known_error": "In our tests on 61 crystals, our DFT code and VASP agreed within 0.05 eV on a centre and 1 point on a share nine times in ten, but another choice of orbitals often changes a share by 10 to 60% of itself, and typically moves a centre by 0.1 eV, or by 0.3 for an early metal's d and 0.7 for a metal's p."}, "notes": ["Our DFT code projects the states on free atoms' orbitals, made orthogonal by Löwdin's method, and our own script averages over energy, so counts and shares are approximate.", "A shell's centre is the mean energy of the middle 80% of its filled states, over all its element's atoms, and its marks are the means around their 10% and 90% points. Its count includes its share of the bonds, so a formally empty shell has one too.", "Energies are from the valence-band top, and states are counted down to −12 eV, or −17 for Rb 4p, Ce 5d, Sc 3d and Se 4p. A shell may have gaps between its marks, so its centre is a mean and needn't be a level. Weight in a distant band can pull a mark far out, and the centre too.", "The shares of the highest filled and the lowest empty state are means over any states that are degenerate with them. Those within 0.3 eV can differ, since a flatter band nearby can outweigh that state.", "The rest of the states lies in shells that aren't named, such as most elements' outer s, or in no orbital, as between the atoms. Most metals' empty p shells aren't projected on, so their neighbours' counts and shares take in part of that weight.", "The d shells of Ce and Sc are wide enough to take in part of the neighbours' states, so their weight in the filled states can be too high.", "These states are calculated without spin–orbit coupling, which would split Ce 4f, Rb 4p and Se 4p.", "The remaining notes are on the crystal's structure and ground state.", "r²SCAN leaves the 4f electron of trivalent Ce at the Fermi level, which can make an insulator a metal. A partly filled 4f shell has several states in r²SCAN, and a calculation can end in one that is up to 0.1 eV per atom above the lowest."], "caution": "The crystal's structure or ground state is in some doubt; see the notes after the results.", "structure": {"cell": {"a": 7.999, "c": 23.849}, "sites": [["Rb", "9d", 0.5, 0, 0.5], ["Ce", "3a", 0, 0, 0], ["Sc", "9e", 0.5, 0, 0], ["Se", "6c", 0, 0, 0.2713], ["Se", "18h", 0.1598, 0.8402, 0.6029]], "relaxed_in": "r²SCAN+rVV10", "starting_structure": "a calculated one from the Alexandria database"}, "values": {"filled_shells": {"Rb 4p": {"electrons_per_atom": 6.0, "centre_eV": -10.65, "lower_mark_eV": -11.2, "upper_mark_eV": -10.5}, "Ce 5d": {"electrons_per_atom": 2.2, "centre_eV": null, "lower_mark_eV": null, "upper_mark_eV": -1.1}, "Ce 4f": {"electrons_per_atom": 1.0, "centre_eV": -0.65, "lower_mark_eV": -1.8, "upper_mark_eV": -0.2}, "Sc 3d": {"electrons_per_atom": 1.6, "centre_eV": null, "lower_mark_eV": null, "upper_mark_eV": -1.0}, "Se 4p": {"electrons_per_atom": 4.8, "centre_eV": -1.65, "lower_mark_eV": -2.9, "upper_mark_eV": -0.5}}, "shares_within_0.3_eV_of_the_valence_band_top_percent": {"Se 4p": 79, "Ce 4f": 16, "Sc 3d": 3, "Ce 5d": 1, "the rest": 2}, "shares_within_0.3_eV_of_the_conduction_band_bottom_percent": {"Ce 4f": 95, "Sc 3d": 2, "Se 4p": 2, "the rest": 1}, "shares_of_the_highest_filled_state_percent": {"Se 4p": 78, "Ce 4f": 21, "the rest": 1}, "shares_of_the_lowest_empty_state_percent": {"Ce 4f": 100}}, "ground_state": {"method": "r²SCAN+rVV10", "program": "our DFT code", "energy_above_hull_meV_per_atom": 16, "magnetic_order": "none"}, "notes_on_the_results": {"notes": ["Part of Ce 5d lies far down, among the s bands, which pull its lower mark down to −11.8 eV, and can pull its centre too, which comes out at −3.08 eV, so neither is given as a value.", "Part of Sc 3d lies far down, among the s bands, which pull its lower mark down to −7.5 eV, and can pull its centre too, which comes out at −1.90 eV, so neither is given as a value.", "The highest energy at which Rb 4p holds most of the states is −10.33 eV, and the next band begins 6.70 eV above that.", "The remaining notes are on the crystal's structure and ground state.", "At its size, the gap in r²SCAN+rVV10 is typically 20 to 40% too narrow, by our tests, and can be under half the real one.", "Its Ce comes out tetravalent, with no moment, which is doubtful in a compound without N, O, F or Cl: in our tests Ce was trivalent in all 30 such compounds that had a gap and a measured structure, though most of their formulas ask for that. So the real crystal, if it exists, may have moments on Ce, and then a narrower gap or none, whatever the method's usual error."]}, "run_times": {"this_property": ["Our DFT code, r²SCAN+rVV10 single point with density of states (15 atoms, 4×4×4 k-mesh, 9×9×9 k-mesh for the density of states): 74 s on 16 vCPUs (Intel Xeon)."]}}